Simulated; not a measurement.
{"formula": "CaFeOS", "space_group": "P6_3mc", "property": "piezoelectric response", "method": {"name": "r²SCAN, from the Berry phases and stresses of strained cells, the Born charges and the vibrations at Γ, at 0 K, with those charges from Berry phases, and with the electronic permittivity in HSE06, in its magnetic order and averaged over that order's domains", "program": "dft", "known_error": "In our tests of r²SCAN on three crystals like wurtzite, d₃₃ was 2 to 20% from the measured one, and a soft crystal's coefficients, or those whose electrons' and atoms' parts largely cancel, can be much further off; none of those tests was on a magnet."}, "notes": ["Perturbation theory here doesn't take r²SCAN with spin, so the electronic permittivity, on which k² and g rest in part, is HSE06's. In our tests HSE06's electronic permittivity was 5% below the measured one in MnO, and 7 to 25% below PBEsol+U's in four oxides.", "The coefficients are the independent ones of one structural domain, in Voigt's notation, with x along a and y in the plane of a and b. e is for a held strain, and d for a free crystal. Both change sign in the inverted crystal.", "The remaining notes are on the crystal's structure and ground state.", "r²SCAN can choose the wrong magnetic order, or give one to a crystal that really has none.", "r²SCAN puts the magnetic metals Cr, Fe and Co too low in energy beside many of their compounds, so this crystal's energy above the hull may be too high."], "caution": "The crystal's structure or ground state is in some doubt; see the notes after the results.", "values": {"largest_longitudinal_e_C_per_m2": 0.57, "largest_longitudinal_d_pC_per_N": 10.8, "largest_shear_d_pC_per_N": 18.2, "size_of_hydrostatic_d_pC_per_N": 0.0, "largest_longitudinal_g_mV_m_per_N": 102, "largest_thickness_coupling_k2_percent": 2.6, "largest_shear_thickness_coupling_k2_percent": 10.7, "largest_clamped_film_e31f_C_per_m2": 0.82, "largest_harvesting_figure_GPa": 6.6, "e_C_per_m2": {"e15": 0.65, "e31": 0.37, "e33": -0.41}, "d_pC_per_N": {"d15": 18.2, "d31": 5.4, "d33": -10.8}, "elastic_constants_GPa": {"C11": 126, "C12": 56.8, "C13": 57.9, "C33": 95.9, "C44": 35.7}}, "structure": {"cell": {"a": 3.753, "c": 11.154}, "sites": [["Ca", "2b", "1/3", "2/3", 0], ["Fe", "2a", 0, 0, 0.2342], ["O", "2a", 0, 0, 0.0678], ["S", "2b", "1/3", "2/3", 0.3164]], "relaxed_in": "r²SCAN", "starting_structure": "a measured one from the Crystallography Open Database"}, "ground_state": {"method": "r²SCAN", "program": "dft", "energy_above_hull_meV_per_atom": 44, "magnetic_order": "antiferromagnetic"}, "notes_on_the_results": {"notes": ["The longitudinal e is largest in size along any direction 59° from c, at +0.57 C/m². Of that, −0.07 comes from the electrons with the atoms held, and +0.64 from the atoms' shifts, to which the vibration at 276 cm⁻¹ (69% S and 29% Fe, by kinetic energy) gives +0.35.", "A plate's most nearly longitudinal thickness vibration has a coupling k² of up to 2.6%, with the plate's normal along any direction 58° from c. Along it, the static permittivity with the cell held is 11.2, and the stiffness against stretching is 125 GPa. A shear thickness vibration's k² is up to 10.7%, with the normal along any direction normal to c. Its motion is along (x, y, z) = (0.00, 0.00, 1.00) if the normal lies along x, with an e of 0.65 C/m² in size and a stiffness at zero field of 35.7 GPa. The static permittivity along that normal is 11.2.", "In a film that its substrate holds in the plane, the transverse coefficient e₃₁,f, which is the charge on its faces for a stretch in the plane, is up to 0.82 C/m² in size, with the film's normal along any direction 55° from c. With that normal, e₃₁,f is −0.82 C/m² for a stretch along (x, y, z) = (−0.58, 0.00, 0.82) if the normal lies between x and z, against −0.05 for one across that. Of the −0.82, +0.31 comes from the electrons with the atoms held, and −1.13 from the atoms' shifts. The harvesting figure e₃₁,f²/ε is up to 6.6 GPa, with the normal along any direction 55° from c, where the film's relative permittivity is 11.4.", "In size, the largest longitudinal d is 10.8 pC/N, along c. The largest voltage coefficient g of a plate with electrodes on its faces, which is d over the free crystal's permittivity, both along its normal, is 102 mV m/N, along c. The largest shear coefficient of any cut is 18.2 pC/N in size, with the field along any direction normal to c, and the shear in a plane that contains the field. The hydrostatic coefficient, which is the polarisation that an equal pressure on all sides gives, is 0.0 pC/N in size. For a field along the polar axis, in whichever sense gives the larger result, the least of the three principal strain coefficients is −6.0 pC/N.", "For comparison, the crystal was relaxed again and calculated wholly in PBEsol, with a U of 3.5 eV on Fe. Its volume there is the same. Its gap on the k-mesh is then 1.97 eV. That gives a largest longitudinal e of 0.75 C/m² and d of 12.7 pC/N. That relaxation, and any run in PBEsol with phonons or Berry phases, count in this record's times, but not in its values.", "The remaining notes are on the crystal's structure and ground state.", "In its magnetic order, a distortion shifts atoms by up to 0.08 Å, which is averaged out in the structure that is given.", "Without a U, the gap in r²SCAN of a compound with moments on an open d shell can be several times too narrow."]}, "run_times": {"this_property": ["r²SCAN finite-difference Γ-point phonons with their ground state (16 atoms, 96 k-points, spin-polarised): 24 min on 16 vCPUs (AMD EPYC).", "r²SCAN single point with Berry-phase polarisation, 24 runs (16 atoms, spin-polarised): from 1.8 min (336 k-points) to 4.6 min (240 k-points) on 16 vCPUs (AMD EPYC), summing to 74 min.", "HSE06 single point (16 atoms, 30 k-points, spin-polarised): 51 s on 16 vCPUs (AMD EPYC).", "HSE06 DFPT permittivity and Born charges with their ground state (16 atoms, 30 k-points, spin-polarised): 36 min on 32 vCPUs (AMD EPYC).", "PBEsol+U single point, 5 runs (16 atoms, spin-polarised): from 10 s (24 k-points, light settings) to 26 s (150 k-points) on 4 vCPUs (AMD EPYC), summing to 83 s.", "PBEsol+U search for the lowest filling of the orbitals, 2 runs (16 atoms, 18 k-points, spin-polarised, light settings): 19 to 27 s each on 4 vCPUs (AMD EPYC).", "PBEsol+U relaxation (16 atoms, 36 k-points, spin-polarised, 7 steps): 27 s on 4 vCPUs (AMD EPYC).", "PBEsol+U single point with band energies, 3 runs (16 atoms, 150 k-points, spin-polarised): from 20 s (bands at 20 k-points) to 34 s (bands at 79 k-points) on 16 vCPUs (AMD EPYC), summing to 77 s.", "PBEsol+U DFPT Γ-point phonons, permittivity and Born charges with their ground state (16 atoms, 60 k-points, 240-point k-mesh for the field's response in a reduced basis, spin-polarised): 24 min on 16 vCPUs (AMD EPYC).", "PBEsol+U single point with Berry-phase polarisation, 7 runs (16 atoms, 84 k-points, spin-polarised): 93 s to 2.5 min each on 4 vCPUs (AMD EPYC), summing to 15 min.", "Together these used 53 vCPU-hours."]}}